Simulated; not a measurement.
{"formula": "Cu8AlSi2", "space_group": "Immm", "property": "orbital make-up of the electronic states", "method": {"name": "r²SCAN, with Löwdin's projections of the states", "program": "our DFT code", "known_error": "In our tests on 61 crystals, our DFT code and VASP agreed within 0.05 eV on a centre and 1 point on a share nine times in ten, but another choice of orbitals often changes a share by 10 to 60% of itself, and typically moves a centre by 0.1 eV, or by 0.3 for an early metal's d and 0.7 for a metal's p."}, "notes": ["Our DFT code projects the states on free atoms' orbitals, made orthogonal by Löwdin's method, and our own script averages over energy, so counts and shares are approximate.", "A shell's centre is the mean energy of the middle 80% of its filled states, over all its element's atoms, and its marks are the means around their 10% and 90% points. Its count includes its share of the bonds, so a formally empty shell has one too.", "Energies are from the Fermi level, and states are counted down to −12 eV, or −17 for Al 3p and Si 3p. A shell may have gaps between its marks, so its centre is a mean and needn't be a level. Weight in a distant band can pull a mark far out, and the centre too.", "Densities of states are of both spins, and are converged to about 5%, except beside narrow peaks and in dips. Those at the Fermi level are averaged over about 0.1 eV, so beside a steep edge they take in its tail.", "The rest of the states lies in shells that aren't named, such as most elements' outer s, or in no orbital, as between the atoms. Most metals' empty p shells aren't projected on, so their neighbours' counts and shares take in part of that weight."], "structure": {"cell": {"a": 3.818, "b": 6.249, "c": 11.304}, "sites": [["Cu", "4g", 0, 0.291, 0], ["Cu", "4i", 0, 0, 0.1593], ["Cu", "8l", 0, 0.2215, 0.3425], ["Al", "2b", 0, 0.5, 0.5], ["Si", "4j", 0.5, 0, 0.3182]], "relaxed_in": "r²SCAN", "starting_structure": "a calculated one from the Alexandria database"}, "values": {"filled_shells": {"Cu 3d": {"electrons_per_atom": 9.7, "centre_eV": -3.68, "lower_mark_eV": -5.1, "upper_mark_eV": -2.5}, "Al 3p": {"electrons_per_atom": 2.9, "centre_eV": -3.83, "lower_mark_eV": -7.5, "upper_mark_eV": -0.6}, "Si 3p": {"electrons_per_atom": 3.5, "centre_eV": -4.41, "lower_mark_eV": -7.4, "upper_mark_eV": -0.8}}, "states_at_the_fermi_level_per_eV_per_atom": 0.24, "mean_states_per_eV_per_atom_in_ranges_from_the_fermi_level": {"−1.5 to 0 eV": 0.33, "−0.3 to 0 eV": 0.28, "0 to 0.3 eV": 0.21, "0 to 1.5 eV": 0.21}, "shares_at_the_fermi_level_percent": {"Si 3p": 30, "Cu 3d": 28, "Al 3p": 13, "the rest": 29}, "states_at_the_fermi_level_per_eV_per_atom_of_its_element": {"Cu 3d": 0.094, "Al 3p": 0.36, "Si 3p": 0.4}}, "ground_state": {"method": "r²SCAN", "program": "our DFT code", "energy_above_hull_meV_per_atom": 41, "magnetic_order": "none"}, "notes_on_the_results": {"notes": ["Within 1.5 eV of the Fermi level the density of states, per eV and atom and averaged over about 0.1 eV, is highest (0.42) at the lower end of that range. Within 1.5 eV of the Fermi level it is lowest (0.18) at +1.45 eV."]}, "run_times": {"this_property": ["Our DFT code, r²SCAN single point with density of states (11 atoms, 10×10×10 k-mesh, 18×18×18 k-mesh for the density of states): 63 s on 16 vCPUs (AMD EPYC)."]}}